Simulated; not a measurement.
{"formula": "KMn(CN)3", "space_group": "P2_1/c", "property": "surface energy and band edges", "of": {"face": "(1 1 0)", "terminations": ["N (out of CN), with C at 1.10 Å and K at 1.98 Å beneath it as cut", "N, with CN at 0.36 Å, N at 0.73 Å, C at 0.82 Å, 2 Mn at 0.99 Å, C at 1.16 Å, N at 1.24 Å, C at 1.43 Å, C (out of CN) at 1.59 Å and N at 1.98 Å beneath it as cut"]}, "method": {"name": "r²SCAN on a slab", "program": "dft"}, "notes": ["The cut isn't flat, but goes round some atoms.", "The slab's two sides differ, so its energy and stress are their means, and any pair of numbers is in the order of the terminations.", "The slab is bare and stoichiometric. A learned potential (PET-OMat) chose its cut and starting positions, from which r²SCAN relaxed it, with its middle held.", "The remaining notes are on the crystal's structure and ground state.", "r²SCAN can choose the wrong magnetic order, or give one to a crystal that really has none."], "caution": "Some of these results are doubtful; see the notes after them.", "values": {"mean_surface_energy_J_per_m2": null, "ionisation_energy_eV": null, "electron_affinity_eV": null}, "structure": {"cell": {"a": 6.777, "b": 7.376, "c": 11.997, "beta": 123.34}, "sites": [["K", "4e", 0.2178, 0.0769, 0.7447], ["Mn", "2a", 0, 0, 0], ["Mn", "2d", 0.5, 0, 0.5], ["C", "4e", 0.2384, 0.1485, 0.4646], ["C", "4e", 0.3182, 0.7202, 0.9611], ["C", "4e", 0.3836, 0.0179, 0.3137], ["N", "4e", 0.0807, 0.2414, 0.4434], ["N", "4e", 0.205, 0.648, 0.4378], ["N", "4e", 0.3122, 0.032, 0.2002]], "relaxed_in": "r²SCAN", "starting_structure": "a measured one from the Crystallography Open Database", "slab": {"atoms": 96, "thickness_A": 13.5, "surface_cell": {"a": 10.02, "b": 12.0, "gamma": 68.2}}}, "ground_state": {"method": "r²SCAN", "program": "dft", "energy_above_hull_meV_per_atom": 138, "magnetic_order": "ferrimagnetic", "kind_of_order_is_decided_in_this_method": false}, "notes_on_the_results": {"notes": ["More than 3.5 Å below the face, neighbouring atoms move 0.7 Å against each other as the slab relaxes, so it may no longer be a piece of this crystal. So its figures are unreliable, and none is given as a value.", "The cut breaks 9.0 K–N (2.89 to 3.20 Å), 6.3 K–C (3.14 to 3.25 Å), 4.5 Mn–N (2.17 to 2.20 Å) and 0.9 Mn–C (1.92 Å) bonds per nm², besides 3.6 K–C (3.49 to 3.52 Å) contacts, for the two new faces together.", "The remaining notes are on the crystal's structure and ground state.", "The magnetic order is undecided, since the lowest states are too close to rank with confidence.", "Against the structure on which the magnetic orders were first compared, the lowest one's relaxation strains the crystal by up to 3.0% and shifts atoms by up to 0.08 Å.", "Calculated moments can open a gap as narrow as this crystal's in one that is really a metal, as r²SCAN's do in TaSe₂, though a real gap may also be wider."], "on_the_method": {"known_error": "None applies, since it gives no value."}}, "run_times": {"this_property": ["The learned potential PET-OMat, first guess at the structure, which DFT may not use (32 atoms): 13 s on 4 vCPUs (AMD EPYC).", "The learned potential PET-OMat, screening and relaxations of candidate slabs, 5 runs: from 3.1 min (at most 96 atoms, 1 face) to 11 min (at most 96 atoms, 12 faces) on 16 vCPUs, summing to 27 min.", "r²SCAN relaxation in a fixed cell, 6 runs (spin-polarised, cell with vacuum): from 71 s (64 atoms, 9 k-points, 7 steps) to 10 min (96 atoms, 6 k-points, 6 steps) on 16 vCPUs, summing to 28 min.", "r²SCAN single point, 10 runs (spin-polarised): from 44 s (32 atoms, 72 k-points) to 22 min (160 atoms, 9 k-points, cell with vacuum) on 16 vCPUs, summing to 81 min.", "r²SCAN single point, 2 runs (160 atoms, 30 k-points, spin-polarised, cell with vacuum): 12 to 30 min each on 32 vCPUs.", "r²SCAN single point with band energies, 2 runs (32 atoms, bands at 1 k-point, spin-polarised): 15 s (18 k-points) and 21 s (40 k-points) on 16 vCPUs (Intel Xeon).", "HSE06 single point with band energies (32 atoms, 18 k-points, bands at 5 k-points, spin-polarised): 69 s on 16 vCPUs (AMD EPYC).", "Together these used 59 vCPU-hours.", "These runs were for 4 cuts of its faces together."]}}